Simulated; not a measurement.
{"formula": "CaY2Te4", "space_group": "P2/m", "property": "lattice thermal conductivity", "of": {"temperature_K": 600}, "method": {"name": "the phonons' Boltzmann equation with three-phonon, four-phonon and isotope scattering, and wave-like tunnelling between branches, on forces from r²SCAN+rVV10", "program": "The DFT code, phono3py 4.13 and FourPhonon 1.3, with our own scripts for the force constants", "known_error": "In our test of r²SCAN near 300 K on 44 crystals that are bonded in three dimensions, it lay typically 13% above single crystals' measured values and 50% above polycrystals', and one in ten was off by a factor of 2."}, "notes": ["The crystal is taken as perfectly ordered, and any mixing of its elements on one kind of site, as in a solid solution, would usually lower the conductivity, and greatly if their masses differ widely.", "The conductivity is a mean over directions, for the perfect lattice as it is at 0 K, whether or not that survives to this temperature.", "The force constants were fitted to the forces in 206 randomly displaced supercells, with Born charges found by perturbation theory with r²SCAN.", "The strongest bonds set the cubic forces' share, which says little of a loosely held atom.", "The carriers' medians are weighted by the heat that each mode carries, and that of the free path needn't be the product of the other two. These medians follow whichever modes still carry the heat, so more scattering can raise them.", "Branches are counted from the lowest at each wavevector.", "The phonons' mesh has 1,683 wavevectors, and a listed mode's share of the heat is that of all its equivalent wavevectors together. The modes nearest Γ also stand for the longer waves that the mesh misses, so their shares, and those of the lowest frequencies, depend on the mesh.", "Tunnelling between branches is in the conductivity, and is left out of the shares of the heat and of the medians.", "An element's sites are numbered in the order in which the structure lists them.", "Wavevectors q are in the reciprocal axes of the conventional cell.", "The values leave out spin–orbit coupling.", "The remaining notes are on the crystal's structure and ground state.", "Without spin–orbit coupling, a narrow gap in r²SCAN+rVV10 of a compound of Sb, Te, Hg or Tl can be too wide as well as too narrow.", "With spin–orbit coupling a gap in r²SCAN+rVV10 is usually too narrow, so it needn't be nearer the real one than the gap without."], "values": {"conductivity_W_per_m_K": 1.8, "conductivity_by_axis_W_per_m_K": {"a": 1.9, "b": 2.3, "c": 1.4}, "principal_conductivities_W_per_m_K": [1.1, 1.9, 2.3], "isotopically_pure_conductivity_W_per_m_K": 1.8, "conductivity_in_100_nm_grains_W_per_m_K": 1.4, "conductivity_by_axis_within_one_100_nm_grain_W_per_m_K": {"a": 1.5, "b": 1.9, "c": 1.1}, "frequency_below_which_heat_is_carried_in_100_nm_grains_cm-1": {"50%": 53, "90%": 120}, "percent_of_heat_by_the_lowest_three_branches_in_100_nm_grains": 58, "lattice_thermal_diffusivity_mm2_per_s": 1.5, "isochoric_heat_capacity_MJ_per_m3_K": 1.2, "heat_carriers": {"median_free_path_nm": 12, "median_speed_km_per_s": 1.6, "median_lifetime_ps": 8.5, "percent_of_heat_capacity_that_carries_half_the_heat": 3.6}, "frequency_below_which_heat_is_carried_cm-1": {"50%": 46, "90%": 112}, "percent_of_heat_by_frequency_cm-1": {"0 to 20": 17, "20 to 40": 26, "40 to 60": 23, "60 to 80": 14, "80 to 100": 7, "100 to 120": 6, "120 to 140": 2, "140 to 160": 2, "over 160": 3}, "percent_of_heat_by_branch": {"1": 23, "2": 19, "3": 24, "4": 6, "5": 7, "6": 5, "7 to 21": 17}, "modes_that_carry_the_most_heat": [{"branch": 3, "at": "q = (1/11, 0, 0)", "equivalent_wavevectors": 2, "frequency_cm-1": 15, "speed_km_per_s": 3.7, "lifetime_ps": 92, "percent_of_heat": 2.5}, {"branch": 1, "at": "q = (0, 1/17, 1/9)", "equivalent_wavevectors": 4, "frequency_cm-1": 13, "speed_km_per_s": 1.9, "lifetime_ps": 110, "percent_of_heat": 1.6}, {"branch": 1, "at": "q = (1/11, 0, −1/9)", "equivalent_wavevectors": 2, "frequency_cm-1": 10, "speed_km_per_s": 1.9, "lifetime_ps": 180, "percent_of_heat": 1.5}, {"branch": 2, "at": "q = (1/11, 0, −1/9)", "equivalent_wavevectors": 2, "frequency_cm-1": 11, "speed_km_per_s": 1.9, "lifetime_ps": 150, "percent_of_heat": 1.2}, {"branch": 3, "at": "q = (0, 0, 1/9)", "equivalent_wavevectors": 2, "frequency_cm-1": 16, "speed_km_per_s": 3.1, "lifetime_ps": 44, "percent_of_heat": 1.1}, {"branch": 3, "at": "q = (0, 1/17, 0)", "equivalent_wavevectors": 2, "frequency_cm-1": 17, "speed_km_per_s": 3.8, "lifetime_ps": 32, "percent_of_heat": 1.0}, {"branch": 1, "at": "q = (0, 1/17, 0)", "equivalent_wavevectors": 2, "frequency_cm-1": 9, "speed_km_per_s": 1.9, "lifetime_ps": 120, "percent_of_heat": 1.0}, {"branch": 1, "at": "q = (1/11, 1/17, 0)", "equivalent_wavevectors": 4, "frequency_cm-1": 12, "speed_km_per_s": 1.9, "lifetime_ps": 59, "percent_of_heat": 0.8}], "heat_capacity_weighted_anharmonic_linewidth_percent_of_frequency": 2.8, "cubic_forces_at_classical_thermal_displacements_percent_of_harmonic": 27, "four_phonon_percent_of_heat_carrying_phonons_scattering": 13, "tunnelling_percent_of_conductivity": 8}, "structure": {"cell": {"a": 7.498, "b": 4.386, "c": 7.654, "beta": 108.14}, "sites": [["Ca", "1a", 0, 0, 0], ["Y", "1f", 0, 0.5, 0.5], ["Y", "1g", 0.5, 0, 0.5], ["Te", "2m", 0.2474, 0, 0.7409], ["Te", "2n", 0.2597, 0.5, 0.2526]], "relaxed_in": "r²SCAN+rVV10", "starting_structure": "a calculated one from the Materials Project"}, "ground_state": {"method": "r²SCAN+rVV10", "program": "dft", "energy_above_hull_meV_per_atom": 13, "magnetic_order": "none"}, "notes_on_the_results": {"notes": ["The direction of the lowest principal value lies 16° from the normal to a and b.", "The conductivity would be 16% higher without four-phonon scattering, and 1% lower in the relaxation-time approximation.", "Our own correction for the longest sound waves, which phono3py's mesh samples poorly, gives 6% of the conductivity.", "The grains' walls are taken to scatter every phonon. The conductivity in grains includes 0.14 W/(m K) of tunnelling, which was calculated again with the walls' scattering added to the modes' widths. The values by axis within one grain include tunnelling.", "Tunnelling isn't calculated again for the mean values without four-phonon scattering and with one isotope of each element, but is held at 0.13 W/(m K).", "By the fitted force constants, the lowest optical mode at Γ is 54 cm⁻¹, with 69% of its kinetic energy on Te (40% on Te1 and 30% on Te2) and 25% on Y (13% on Y2 and 12% on Y1); and the lowest mode of the waves that double the cell, at q = (1/2, 0, 1/2), is 30 cm⁻¹, with 65% of its kinetic energy on Te (49% on Te2 and 16% on Te1), 24% on Y (24% on Y2) and 12% on Ca. Under 40 cm⁻¹ the fit can be off by tens of cm⁻¹, and can hide a weak instability. A mode can be low because its atoms are heavy, so these shares needn't show which atom is held most loosely.", "A separate calculation of its harmonic spectrum, by frozen waves, found no imaginary mode at its own wavevectors."]}, "run_times": {"this_property": ["Drawing of randomly displaced supercells: 1 s on 4 vCPUs (Intel Xeon).", "r²SCAN+rVV10 single point, 97 runs: from 10 s (21 atoms, 2×2×2 k-mesh) to 2.5 min (21 atoms, 3×3×3 k-mesh) on 4 vCPUs, summing to 47 min.", "r²SCAN+rVV10 single point, 113 runs: from 6 s (28 atoms, 2×2×2 k-mesh) to 18 s (28 atoms, 16 k-points) on 16 vCPUs (AMD EPYC), summing to 21 min.", "r²SCAN DFPT permittivity and Born charges with their ground state (7 atoms, 96 k-points, 432-point k-mesh for the density and further k-points of its own for the field's response): 53 s on 16 vCPUs (AMD EPYC).", "phono3py and FourPhonon, phonon Boltzmann transport with three-phonon scattering and randomly sampled four-phonon processes, after a fit of force constants to given forces (7 atoms, 1,683 three-phonon q-points): 6.4 min on 16 vCPUs (AMD EPYC).", "Together these used 11 vCPU-hours."]}}